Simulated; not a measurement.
{"formula": "Ti3ZnIn2", "space_group": "P4/mmm", "property": "orbital make-up of the electronic states", "method": {"name": "r²SCAN, with Löwdin's projections of the states", "program": "our DFT code", "known_error": "In our tests on 61 crystals, our DFT code and VASP agreed within 0.05 eV on a centre and 1 point on a share nine times in ten, but another choice of orbitals often changes a share by 10 to 60% of itself, and typically moves a centre by 0.1 eV, or by 0.3 for an early metal's d and 0.7 for a metal's p."}, "notes": ["Our DFT code projects the states on free atoms' orbitals, made orthogonal by Löwdin's method, and our own script averages over energy, so counts and shares are approximate.", "A shell's centre is the mean energy of the middle 80% of its filled states, over all its element's atoms, and its marks are the means around their 10% and 90% points. Its count includes its share of the bonds, so a formally empty shell has one too.", "In our tests against measurement (in arXiv:1505.05245 and arXiv:2007.11150), r²SCAN put the d states of Zn and Cd 1.6 to 3.2 eV too high.", "Energies are from the Fermi level, and states are counted down to −17 eV. A shell may have gaps between its marks, so its centre is a mean and needn't be a level. Weight in a distant band can pull a mark far out, and the centre too.", "Densities of states are of both spins, and are converged to about 5%, except beside narrow peaks and in dips. Those at the Fermi level are averaged over about 0.1 eV, so beside a steep edge they take in its tail.", "The rest of the states lies in shells that aren't named, such as most elements' outer s, or in no orbital, as between the atoms. Most metals' empty p shells aren't projected on, so their neighbours' counts and shares take in part of that weight.", "These states are calculated without spin–orbit coupling, which would split In 5p.", "The remaining notes are on the crystal's structure and ground state.", "r²SCAN can give a metal moments that are too large, or that the real one lacks, and can choose the wrong order."], "caution": "The crystal's structure or ground state is in some doubt; see the notes after the results.", "structure": {"cell": {"a": 2.942, "c": 12.405}, "sites": [["Ti", "1a", 0, 0, 0], ["Ti", "2g", 0, 0, 0.3526], ["Zn", "1d", 0.5, 0.5, 0.5], ["In", "2h", 0.5, 0.5, 0.1744]], "relaxed_in": "r²SCAN", "starting_structure": "a calculated one from the Alexandria database"}, "values": {"filled_shells": {"Ti 3d": {"electrons_per_atom": 3.0, "centre_eV": -1.52, "lower_mark_eV": -4.0, "upper_mark_eV": -0.4}, "Zn 3d": {"electrons_per_atom": 9.9, "centre_eV": -7.37, "lower_mark_eV": -7.6, "upper_mark_eV": -7.1}, "In 5s": {"electrons_per_atom": 1.1, "centre_eV": -6.42, "lower_mark_eV": -9.2, "upper_mark_eV": -2.9}, "In 5p": {"electrons_per_atom": 2.5, "centre_eV": -3.29, "lower_mark_eV": -7.4, "upper_mark_eV": -1.1}}, "states_at_the_fermi_level_per_eV_per_atom": 0.45, "mean_states_per_eV_per_atom_in_ranges_from_the_fermi_level": {"−1.5 to 0 eV": 0.7, "−0.3 to 0 eV": 0.47, "0 to 0.3 eV": 0.56, "0 to 1.5 eV": 1.0}, "shares_at_the_fermi_level_percent": {"Ti 3d": 83, "In 5p": 7, "In 5s": 1, "the rest": 8}, "states_at_the_fermi_level_per_eV_per_atom_of_its_element": {"Ti 3d": 0.76, "Zn 3d": 0.012, "In 5s": 0.009, "In 5p": 0.1}}, "ground_state": {"method": "r²SCAN", "program": "our DFT code", "energy_above_hull_meV_per_atom": 19, "magnetic_order": "ferrimagnetic", "kind_of_order_is_decided_in_this_method": false}, "notes_on_the_results": {"notes": ["Within 1.5 eV of the Fermi level the density of states, per eV and atom and averaged over about 0.1 eV, is highest (1.65) at the upper end of that range. Within 1.5 eV of the Fermi level it is lowest (0.43) at −0.10 eV.", "The remaining notes are on the crystal's structure and ground state.", "The magnetic order is undecided, since the lowest states are too close to rank with confidence."]}, "run_times": {"this_property": ["Our DFT code, r²SCAN single point with density of states (6 atoms, 432 k-points, 2,904-point k-mesh for the density of states, spin-polarised): 26 s on 16 vCPUs (AMD EPYC)."]}}